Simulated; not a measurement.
{"formula": "CaAl2SiO6", "space_group": "Cc", "property": "point defect", "of": {"defect": "interstitial H"}, "method": {"name": "HSE06 supercell at one k-point, with the atoms held where r²SCAN left them after a search in PBEsol, and corrected for its size", "program": "VASP 6.6.1, with our DFT code for the band gap and the permittivities, and pydefect 0.10.1 for the correction", "known_error": "Hydrogen's levels were 0.09 eV from measured ones on average in eight semiconductors, though in wide gaps it came out deep where a shallow state is also seen."}, "notes": ["Charges from +1 to −1 were calculated, in a supercell of 80 atoms whose images lie 9.6 Å apart. There, at one mean-value k-point, away from Γ, VASP relaxed eleven defect structures with PBEsol, and then, with r²SCAN, the best at each charge that the defect held. A relaxation stops, often at its first step in the second functional, once it is predicted to gain under 4 meV more in the first or 8 meV in the second, and that gain is counted. One that runs out of steps may have up to 50 meV left. The size correction (after Kumagai and Oba) uses a static permittivity of 8.5 to 9.5 by axis.", "Only its likeliest places were calculated, so a lower one may have been missed. Only the nearest neighbours are listed, so longer bonds may be left out.", "The remaining notes are on the crystal's structure and ground state.", "The gap in r²SCAN is typically 20 to 30% too narrow, by our tests."], "caution": "Some of these results are doubtful; see the notes after them.", "structure": {"cell": {"a": 9.631, "b": 8.631, "c": 5.268, "beta": 105.91}, "sites": [["Ca", "4a", 0, 0.1866, 0], ["Al", "4a", 0.0081, 0.4107, 0.5208], ["Al", "4a", 0.2972, 0.402, 0.9695], ["Si", "4a", 0.2223, 0.0963, 0.5418], ["O", "4a", 0.1065, 0.4266, 0.8833], ["O", "4a", 0.1402, 0.2576, 0.4626], ["O", "4a", 0.1626, 0.0111, 0.7714], ["O", "4a", 0.3737, 0.4742, 0.7329], ["O", "4a", 0.3719, 0.2226, 0.0802], ["O", "4a", 0.3973, 0.0898, 0.634]], "relaxed_in": "r²SCAN", "starting_structure": "a calculated one from the Materials Project"}, "values": {"host_band_gap_eV": 6.64, "stable_charges": [1, -1], "transition_levels": [{"charges": "+1/-1", "above_valence_band_eV": 4.44, "below_conduction_band_eV": 2.2}]}, "ground_state": {"method": "r²SCAN", "program": "our DFT code", "energy_above_hull_meV_per_atom": 56, "magnetic_order": "none"}, "notes_on_the_results": {"notes": ["VASP then ran HSE06 on three of the defect's structures and on the perfect cell, with the atoms held. Those are the states that were stable in r²SCAN or might become so, and the hybrid hasn't tested any other charge. The valence-band top is the perfect cell's highest level, moved by r²SCAN's step from its k-point to the true top, and the gap of 6.6 eV is HSE06's by our DFT code.", "As the Fermi level rises through the gap, the defect's charge goes from +1 to −1. (+1/−1) lies 4.44 eV above the valence-band top and 2.20 eV below the conduction-band bottom. It takes more than one electron at once (negative U), and there the charge 0 lies 1.33 eV higher.", "Counting from the valence-band top, the study from r²SCAN's energies, in the same gap, has (+1/−1) at 4.39 eV.", "At a charge of +1, it has 1 O at 0.98 Å. At a charge of −1, it has 1 Si at 1.53 Å and 1 Ca at 2.23 Å.", "HSE06 often makes so wide a gap too narrow, by a few tenths of an eV or, in the widest, by over 2 eV, so levels may lie further from one edge or both than is given, and one just inside the true gap may be missed.", "The remaining notes are on the crystal's structure and ground state.", "Another structure of this formula, one from the Materials Project in space group C2, lies 36 meV per atom below the crystal."]}, "run_times": {"this_property": ["Our DFT code, r²SCAN single point (20 atoms, 45 k-points): 17 s on 4 vCPUs (Intel Xeon).", "Our DFT code, HSE06 single point with band energies (20 atoms, 30 k-points, bands at 1 k-point): 30 s on 16 vCPUs (AMD EPYC).", "Our DFT code, r²SCAN single point with band energies (20 atoms, 90 k-points, bands at 4 k-points): 17 s on 4 vCPUs (Intel Xeon).", "Our DFT code, r²SCAN DFPT Γ-point phonons, permittivity and Born charges with their ground state (20 atoms, 45 k-points, further k-points of its own for the field's response): 30 s on 16 vCPUs (AMD EPYC).", "pydefect, finite-size charge corrections, 13 runs: 1 to 2 s each on 4 vCPUs, summing to 25 s.", "Its runs, timed or not, include those on the perfect crystal, and the semilocal search for the defect's structures."]}}